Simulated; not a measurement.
{"formula": "Li2Sr3Zn2P4", "space_group": "P-3m1", "property": "refractive index and optical absorption", "method": {"name": "r²SCAN by independent particles, moved to HSE06's gap, without excitons, local fields, phonons or spin–orbit coupling", "program": "dft", "known_error": "In our tests on 54 crystals with direct gaps over 1.2 eV, it missed the refractive index measured below the gap by 3% on average, while Abbe numbers were about a quarter too high, and absorption near the edge was often only half the measured."}, "notes": ["The onsets share the error of HSE06's gap. In our tests on 150 semiconductors to which it gave 1 to 4 eV, HSE06 missed the measured gap by 0.3 eV on average, and was up to about 1 eV too narrow in ionic ones."], "caution": "Some of these results are doubtful; see the notes after them.", "values": {"refractive_index_at_long_wavelengths": 2.79, "electronic_permittivity": 7.8, "refractive_index_at_589_nm": 3.17, "refractive_index_at_589_nm_by_polarisation": {"across c": 3.15, "along c": 3.21}, "birefringence_at_long_wavelengths": 0.037, "birefringence_at_589_nm": 0.053, "abbe_number": null, "onset_of_direct_absorption_at_1_per_μm_eV": 2.25, "onset_above_band_gap_eV": 1.01, "onset_of_direct_absorption_at_10_per_μm_eV": 2.7, "direct_absorption_at_589_nm_per_μm": 0.6, "efficiency_of_an_ideal_solar_cell_0.5_μm_thick_by_direct_absorption_percent": 13.9}, "structure": {"cell": {"a": 4.23, "c": 15.178}, "sites": [["Li", "2d", "1/3", "2/3", 0.1354], ["Sr", "1a", 0, 0, 0], ["Sr", "2c", 0, 0, 0.2711], ["Zn", "2d", "1/3", "2/3", 0.5599], ["P", "2d", "1/3", "2/3", 0.3966], ["P", "2d", "1/3", "2/3", 0.8647]], "relaxed_in": "r²SCAN", "starting_structure": "a calculated one, made by putting other elements into a structure from the Materials Project or the Crystallography Open Database and relaxing it with the learned potential PET-OMat"}, "ground_state": {"method": "r²SCAN", "program": "dft", "energy_above_hull_meV_per_atom": 20, "magnetic_order": "none"}, "notes_on_the_results": {"notes": ["Every transition is moved up by 0.50 eV, which makes the least direct gap 1.28 eV, as in HSE06. The band gap in HSE06 is 1.24 eV, and without phonons nothing is absorbed between the two.", "The transition across r²SCAN's least direct gap, at Γ, is forbidden or nearly so: its Kane energy 2|p|²/m is under 0.01 eV. The first transition at that point whose mean Kane energy is 1 eV or more lies 0.90 eV higher.", "Direct absorption that is under 1 per μm, but can still matter in a thick piece, begins at the least direct gap of 1.28 eV.", "Some polarisation reaches 1 per μm at 2.22 eV, and at 2.37 eV all of them do, a spread of 0.16 eV. By axis, it is first reached at 2.22 eV across c and 2.37 eV along c.", "Up to 8 eV, the mean ε₂, smoothed by 0.1 eV, has peaks of 13 at 4.2 eV and 9.6 at 6.5 eV.", "Light of 589 nm lies above the direct gap, so the index there is the real part of a complex one, which we haven't tested and which can change fast with the wavelength. The mean index rises by 0.5186 from 656 to 486 nm, for an Abbe number of 4.2, which doesn't count, since the crystal absorbs at or near those wavelengths.", "Sunlight (AM1.5G) offers 38.0 mA/cm² above the band gap of 1.24 eV, of which a film 500 nm thick on a mirror, with no reflection at its front, absorbs 16.4. With only the radiative loss of a perfect absorber with that gap, a film's efficiency would be 13.9%.", "The remaining notes are on the crystal's structure and ground state.", "At its size, the gap in r²SCAN is typically 20 to 40% too narrow, by our tests, and can be under half the real one."]}, "run_times": {"this_property": ["HSE06 single point with band energies (11 atoms, 98 k-points, bands at 2 k-points): 18 s on 16 vCPUs (Intel Xeon 6975P-C).", "r²SCAN single point with independent-particle optics (11 atoms, 225 k-points, 100 bands, k·p interpolation between the k-points): 53 s on 4 vCPUs (Intel Xeon).", "r²SCAN single point with independent-particle optics (11 atoms, 225 k-points, 1 k-point for the optics, 32 empty bands): 18 s on 4 vCPUs (Intel Xeon).", "Together these used 9.5 vCPU-minutes."]}}